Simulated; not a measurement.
{"formula": "PtTiS4", "space_group": "P2/m", "property": "effective masses", "method": {"name": "r²SCAN+rVV10 without spin–orbit coupling or phonons, as the bare bands' conductivity masses, averaged over each edge's carriers at 300 K", "program": "The DFT code and BoltzTraP2 26.3.1"}, "notes": ["The layers lie in the ab plane.", "A carrier's mass is the harmonic mean over directions.", "The distance to the next band is the least at one k-point, among the states within 0.1 eV of the edge.", "Spin–orbit coupling on its heavy atoms can change the masses markedly.", "Coordinates of k are in the reciprocal axes of the conventional cell."], "caution": "Some of these results are doubtful; see the notes after them.", "values": {"electron_mass_mₑ": 0.8, "electron_masses_by_direction_mₑ": {"normal to the bc plane": 0.42, "along b": 0.88, "along c": 3.6}, "electron_mass_within_layers_mₑ": 0.57, "electron_density_of_states_mass_mₑ": 3.0, "effective_density_of_conduction_states_at_300_K_per_cm3": 1.3e+20, "conduction_bottom_at": "near k = (0.23, 0.24, 0.12)", "distance_to_the_next_conduction_band_eV": 0.28, "hole_mass_mₑ": 1.2, "hole_masses_by_direction_mₑ": {"at 9° from [101]": 0.98, "along b": 1.4, "at 10° from [10−1]": 1.5}, "hole_mass_within_layers_mₑ": 1.2, "hole_density_of_states_mass_mₑ": 1.4, "effective_density_of_valence_states_at_300_K_per_cm3": 4.1e+19, "valence_top_at": "Γ", "distance_to_the_next_valence_band_eV": 0.09}, "structure": {"cell": {"a": 5.841, "b": 3.485, "c": 5.697, "beta": 91.35}, "sites": [["Pt", "1a", 0, 0, 0], ["Ti", "1e", 0.5, 0.5, 0], ["S", "2m", 0.3298, 0, 0.7525], ["S", "2n", 0.1619, 0.5, 0.2392]], "relaxed_in": "r²SCAN+rVV10", "starting_structure": "a calculated one from the Alexandria database"}, "ground_state": {"method": "r²SCAN+rVV10", "program": "dft", "energy_above_hull_meV_per_atom": 79, "magnetic_order": "none"}, "notes_on_the_results": {"notes": ["The gap of these bands, 0.66 eV, is well under HSE06's with spin–orbit coupling, 1.23, so their edges may be other states than the real ones, or have other shapes.", "A check of the slopes at some points suggests that the interpolation makes the holes about 9% too heavy.", "The remaining notes are on the crystal's structure and ground state.", "At its size, the gap in r²SCAN+rVV10 is typically 20 to 40% too narrow, by our tests, and can be under half the real one."], "on_the_method": {"known_error": "These bands' gap is far from HSE06's, which our tests don't cover, and a light band's mass can then be off by a factor of two or more."}}, "run_times": {"this_property": ["r²SCAN+rVV10 single point with band energies (6 atoms, 192 k-points, bands at 130 k-points): 14 s on 4 vCPUs (AMD EPYC).", "r²SCAN+rVV10 single point with band energies, 4 runs (6 atoms, 192 k-points): from 6 s (bands at 293 k-points) to 7 s (bands at 320 k-points) on 16 vCPUs (AMD EPYC), summing to 25 s.", "BoltzTraP2, band interpolation and Boltzmann transport (6 atoms, 5 bands, 634 irreducible k-points): 10 s on 4 vCPUs (AMD EPYC).", "Together these used 8.3 vCPU-minutes."]}}